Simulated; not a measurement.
{"formula": "BiAlF6", "space_group": "R-3", "property": "band gap under pressure", "method": {"name": "r²SCAN, from cells of slightly less and more volume with the shape and atoms relaxed, at 0 K", "program": "dft", "known_error": "In our tests of r²SCAN on nine mostly stiff crystals without moments, the gap's dE/d ln V was on average 1.0 eV from the measured one and its dE/dP 7 meV per GPa, though a soft crystal's error per GPa can be many times that."}, "notes": ["The slopes leave out spin–orbit coupling, which can change them.", "The remaining notes are on the crystal's structure and ground state.", "Without spin–orbit coupling, the gap in r²SCAN of a compound of Pb, Bi or Po can be far wider than the real one, as it is in PbTe and Bi₂Te₃.", "With spin–orbit coupling a gap in r²SCAN is usually too narrow, so it needn't be nearer the real one than the gap without."], "caution": "Some of these results are doubtful; see the notes after them.", "structure": {"cell": {"a": 5.199, "c": 14.19}, "sites": [["Bi", "3a", 0, 0, 0], ["Al", "3b", 0, 0, 0.5], ["F", "18f", 0.0044, 0.2856, 0.5739]], "relaxed_in": "r²SCAN", "starting_structure": "a calculated one from the Alexandria database"}, "values": {"gap_slope_with_pressure_meV_per_GPa": -18.7, "gap_slope_with_log_volume_eV": 0.35, "least_direct_gap_slope_with_log_volume_eV": 0.35, "hydrostatic_bulk_modulus_GPa": 18.6}, "ground_state": {"method": "r²SCAN", "program": "dft", "energy_above_hull_meV_per_atom": 52, "band_gap_eV": 6.1, "band_gap_with_spin_orbit_eV": 5.07, "magnetic_order": "none"}, "notes_on_the_results": {"notes": ["With 2% less and more volume (steps of 0.02 in ln V), and the shape and atoms relaxed, the pressure changes by +0.41 and −0.33 GPa, which is a bulk modulus of 18.6 GPa. Each 1% of volume changes a by 0.51% and c by −0.03%.", "The r²SCAN gap changes by −5 meV when squeezed and by +8 meV when stretched, so dE/d ln V is 0.35 eV and dE/dP is −18.7 meV per GPa.", "The gap stays direct, so the least direct gap has nearly the same slope.", "A slope of under 1 eV in the volume is within the method's error, so even its sign is unsure."]}, "run_times": {"this_property": ["r²SCAN relaxation in a fixed cell, 5 runs (8 atoms, 7×7×7 k-mesh): from 5 s (1 step) to 9 s (4 steps) on 16 vCPUs (AMD EPYC), summing to 38 s.", "r²SCAN single point with band energies, 3 runs (8 atoms, 98 k-points, bands at 52 k-points): 9 to 11 s each on 4 vCPUs, summing to 31 s.", "Together these used 12 vCPU-minutes."]}}